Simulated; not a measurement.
{"formula": "Ca2Pt3ZnSi4", "space_group": "P-4m2", "property": "phonon-limited electrical resistivity", "method": {"name": "Harmonic phonons and their coupling to the electrons by linear response in PBEsol, with spin–orbit coupling, and then the Boltzmann equation, whose result our own script scales to the converged plasma energy", "program": "dft", "known_error": "In our tests on 16 heavy metals it gave 0.6 to 1.3 times the measured resistivities, and typically 0.85 times."}, "notes": ["The mesh of phonons stands for a supercell 12 Å wide. The electrons' smearing of 0.4 eV, with which the phonons were calculated, can hide a weak charge-density wave. For the sums over the Fermi surface, the phonons and their coupling were interpolated onto a much denser mesh.", "The resistivity that is given without an axis is the inverse of the conductivity's mean over directions, the mean free path is a mean too, and the plasma energy a root mean square.", "In our tests on 19 superconductors, which were without spin–orbit coupling, λ in PBEsol missed the value inferred from experiment by a factor of 1.4 on average.", "It's in PBEsol since we don't run r²SCAN's linear response with spin–orbit coupling."], "caution": "Some of these results are doubtful; see the notes after them.", "structure": {"cell": {"a": 4.161, "c": 10.056}, "sites": [["Ca", "2g", 0, 0.5, 0.25], ["Pt", "1a", 0, 0, 0], ["Pt", "2g", 0, 0.5, 0.6236], ["Zn", "1b", 0.5, 0.5, 0], ["Si", "1c", 0.5, 0.5, 0.5], ["Si", "1d", 0, 0, 0.5], ["Si", "2g", 0, 0.5, 0.8625]], "relaxed_in": "r²SCAN", "starting_structure": "a calculated one from the Alexandria database"}, "values": {"resistivity_300K_microohm_cm": 26, "resistivity_by_axis_300K_microohm_cm": {"a": 21, "c": 49}, "resistivity_rise_300K_percent_per_K": 0.37, "resistivity_77K_microohm_cm": 4.5, "resistivity_of_8nm_wire_along_best_of_three_axes_300K_microohm_cm": 33, "current_weighted_mean_free_path_300K_nm": 5.4, "drude_lifetime_300K_fs": 7.8, "electronic_thermal_conductivity_by_wiedemann_franz_300K_W_per_m_K": 28, "plasma_energy_eV": 4.9, "plasma_energy_by_axis_eV": {"a": 5.5, "c": 3.5}, "root_mean_square_fermi_speed_1e6_m_per_s": 0.63, "states_of_both_spins_at_fermi_level_per_eV_per_atom": 0.39, "electron_phonon_coupling_lambda": 0.53, "transport_electron_phonon_coupling": 0.55, "phonon_energy_below_which_half_of_the_transport_coupling_lies_meV": 10, "phonon_energy_below_which_half_of_the_resistivity_at_77K_lies_meV": 8.5}, "ground_state": {"method": "r²SCAN", "program": "dft", "energy_above_hull_meV_per_atom": 0, "magnetic_order": "none"}, "notes_on_the_results": {"notes": ["The values aren't for the structure given, but for the one to which it relaxes again in PBEsol without spin–orbit coupling, where its volume is 1.4% smaller.", "In μΩ cm, the resistivity is 1207 times the transport coupling, λ_tr, over the square of the plasma energy in eV, times 0.95 for how fully 300 K excites the phonons, and times 1.00 for the rest: the current favours the states that scatter least, and the bands change within kT of the Fermi level. The rise with temperature and the value at 77 K are by Ziman's formula, which at 77 K lay 10 to 80% above the full Boltzmann equation in our tests.", "The wire is a square one along a, the best of three directions at right angles, whose walls scatter every electron diffusely. Wires in other directions may differ: in our two tests on cubic metals, they gave up to 7% more in NiAl, and about twice as much in ReO₃.", "The mean free path isn't scaled to the converged plasma energy, and its convergence with the mesh for the Fermi surface wasn't checked. With an eighth of the points on the mesh for the Fermi surface, the resistivity comes out within 1%, and the wire's differs by under 1%. The full mesh's density of states is within 3% of the converged one. The phonons' own mesh wasn't refined. At q = (0, 0, 0.5), q = (0.5, 0, 0.5) and q = (0.5, 0.5, 0.5) in the reciprocal axes of the cell that is given, where a distortion would double the primitive cell, the phonons are merely interpolated, so an instability there could be missed."]}, "run_times": {"this_property": ["PBEsol single point, 2 runs (10 atoms): 12 s (64 k-points) and 29 s (576 k-points) on 4 vCPUs (Intel Xeon).", "PBEsol relaxation (10 atoms, 256 k-points, 5 steps): 26 s on 4 vCPUs (Intel Xeon).", "PBEsol+SOC DFPT electron–phonon coupling with its ground state, Boltzmann resistivity and Eliashberg equations (10 atoms, 216 k-points, 8-point q-mesh, 4,096-point fine k- and q-mesh): 2.5 h on 60 vCPUs (Intel Xeon).", "Together these used 152 vCPU-hours."]}}